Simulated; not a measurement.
{"formula": "KFeMo2O8", "space_group": "P-3m1", "property": "relaxed structure and formation energy", "method": {"name": "r²SCAN+U (U = 2.5 eV on Fe and 2.7 eV on Mo)", "program": "dft", "known_error": "On oxides and halides with a U in our tests, it missed measured formation enthalpies by 0.03 eV per atom and volumes by 1% on average. Its competing phases and elements may have used any of our builds. Put on one zero, their energies agreed within 0.13 meV per atom in nine of ten, but about one magnetic run in fifty ended in another state."}, "notes": ["The hull is built from a list of measured and predicted phases of these elements, in the same method. Most of those were relaxed by a learned potential and then loosely by DFT, which in a few left the potential's cell as it was.", "The energies of the metals with a U, and of O₂, F₂ and Cl₂, each have a shift that is fitted to measured formation enthalpies.", "A label such as O1 counts that element's sites, in the structure's order.", "The formation energy is relative to bcc K, Fe's fitted energy, Mo's fitted energy and O₂'s fitted energy.", "Its gap is called direct or indirect in the zone of the magnetic cell, which is twice as large as the crystal's primitive cell and folds its bands.", "In our tests on oxides, the gap in r²SCAN with a U missed measured ones by 0.5 eV on average, and was about as often too wide as too narrow.", "r²SCAN+U can choose the wrong magnetic order, or give one to a crystal that really has none."], "caution": "Some of these results are doubtful; see the notes after them.", "structure": {"cell": {"a": 5.693, "c": 7.061}, "sites": [["K", "1a", 0, 0, 0], ["Fe", "1b", 0, 0, 0.5], ["Mo", "2d", "1/3", "2/3", 0.252], ["O", "2d", "1/3", "2/3", 0.0081], ["O", "6i", 0.162, 0.838, 0.331]], "relaxed_in": "r²SCAN+U (U = 2.5 eV on Fe and 2.7 eV on Mo)", "before_relaxation": {"source": "a calculated one from the Materials Project", "space_group": "P-3m1", "cell": {"a": 5.677, "c": 7.023}, "sites": [["K", "1a", 0, 0, 0], ["Fe", "1b", 0, 0, 0.5], ["Mo", "2d", "1/3", "2/3", 0.2516], ["O", "2d", "1/3", "2/3", 0.0066], ["O", "6i", 0.1619, 0.8381, 0.3314]]}}, "values": {"formation_energy_eV_per_atom": -1.98, "energy_above_hull_meV_per_atom": 0, "band_gap_eV": 2.92, "gap_is_direct": true, "least_direct_gap_eV": 2.92, "density_g_per_cm3": 3.48, "volume_Å3_per_atom": 16.52, "magnetic_order": "antiferromagnetic", "kind_of_order_is_decided_in_this_method": true, "net_moment_μB_per_formula_unit": 0.0, "dimensions_of_bonding": 3, "is_polar": false, "nearest_neighbours_Å": {"Mo–O": 1.72, "Fe–O": 1.99, "K–O": 2.83}, "neighbours": {"K": "12 O (6 at 2.83 and 6 at 3.29 Å)", "Fe": "6 O at 1.99 Å [FeO₆ octahedron]", "Mo": "4 O (1 at 1.72 and 3 at 1.78 Å) [MoO₄ tetrahedron]", "O1": "1 Mo at 1.72 Å and 3 K at 3.29 Å", "O2": "1 Mo at 1.78 Å, 1 Fe at 1.99 Å (Mo–O–Fe 161°) and 1 K at 2.83 Å"}, "shortest_distances_of_other_pairs_Å": {"K–Fe": 3.53, "Fe–Mo": 3.72, "K–Mo": 3.74}, "lowest_mixture_of_other_formulas": [{"formula": "Fe2Mo3O12", "space_group": "Pbcn", "share_of_atoms": 0.472, "formation_energy_eV_per_atom": -1.854, "structure_is_from": "the Materials Project"}, {"formula": "K2Mo2O7", "space_group": "P-1", "share_of_atoms": 0.458, "formation_energy_eV_per_atom": -2.135, "structure_is_from": "the Materials Project"}, {"formula": "Fe2O3", "space_group": "R-3c", "share_of_atoms": 0.069, "formation_energy_eV_per_atom": -1.703, "structure_is_from": "the Materials Project"}], "energy_above_that_mixture_meV_per_atom": -7}, "measured": ["Measured on KFe(MoO4)2 (P-3c1): density 3.36 g/cm³ (directly measured density).", "Measured on KFe(MoO4)2 (P-3c1): density 3.48 g/cm³ (X-ray density)."], "notes_on_the_results": {"notes": ["A learned potential took the relaxation's first steps, and DFT finished it. Its relaxation looked for no distortion of lower symmetry, except any that an order of spins or orbitals brings. A separate calculation of its harmonic phonons, in the same method, gave an imaginary mode. That may mean that the crystal would distort at 0 K, but in a metal or a magnet it can also be only an error of that calculation. These values are for the structure as given.", "The lowest orders that were compared lie within 1 meV per magnetic atom of each other, so in this method the crystal would order only below about 10 K, if at all, unless other pairs of spins couple more strongly.", "Through its 6 O, Fe shares corners with 6 Mo. Through its 4 O, Mo shares corners with 3 Fe. That count leaves out K.", "Another structure of this formula, one from the Materials Project in space group P-3c1, is level with the crystal, and has nearly the same volume.", "The relaxed crystal is itself among the listed phases, one from the Materials Project, and the Materials Project or the COD lists a sample in its space group.", "Occupations of the d shells' natural orbitals, out of 1 for each spin, with U = 2.5 eV on Fe and 2.7 eV on Mo: Fe, majority 0.99 × 3, 0.98 × 2 and minority 0.22 × 2, 0.10, 0.09 × 2; Mo, 0.41 × 2, 0.40, 0.39, 0.38 in both spins."]}, "run_times": {"relaxation_and_ground_state": ["r²SCAN+U single point, 5 runs (spin-polarised): from 8 s (12 atoms, 4×4×4 k-mesh, light settings) to 19 s (12 atoms, 288 k-points) on 4 vCPUs (AMD EPYC), summing to 69 s.", "r²SCAN+U single point, 3 runs (24 atoms, spin-polarised): from 10 s (32 k-points, light settings) to 14 s (144 k-points) on 16 vCPUs (AMD EPYC), summing to 34 s.", "r²SCAN+U relaxation (12 atoms, 4×4×4 k-mesh, spin-polarised, 6 steps): 7 s on 16 vCPUs (AMD EPYC).", "r²SCAN+U single point, 2 runs (12 atoms, 4×4×4 k-mesh): 6 s (light settings) and 25 s (spin-polarised) on 4 vCPUs.", "r²SCAN+U single point with band energies, 2 runs (24 atoms, 144 k-points, spin-polarised): 34 s (bands at 31 k-points) and 41 s (bands at 75 k-points) on 16 vCPUs (AMD EPYC).", "Together these used 38 vCPU-minutes."]}}